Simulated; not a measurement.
{"formula": "Sr2CoPdO6", "space_group": "P-1", "property": "magnetic ground state among collinear orders", "method": {"name": "r²SCAN+U (U = 2.3 eV on Co)", "program": "dft", "known_error": "On oxides and halides with a U in our tests, it told rightly whether a magnet has a net moment or is an antiferromagnet in 158 of 184, missed measured ordered moments by 0.3 μB on average, and gave an order to 10 of 11 that really have none. Its competing phases and elements may have used any of our builds. Put on one zero, their energies agreed within 0.13 meV per atom in nine of ten, but about one magnetic run in fifty ended in another state."}, "notes": ["The moments are spins alone, and a site's is that within a sphere whose radius is about 0.4 of its atom's shortest bond.", "A label such as O3 counts that element's sites, in the structure's order."], "caution": "Some of these results are doubtful; see the notes after them.", "structure": {"cell": {"a": 5.457, "b": 5.6, "c": 5.49, "alpha": 59.4, "beta": 61.52, "gamma": 60.46}, "sites": [["Sr", "2i", 0.2528, 0.2464, 0.2492], ["Co", "1a", 0, 0, 0], ["Pd", "1h", 0.5, 0.5, 0.5], ["O", "2i", 0.1952, 0.3068, 0.7404], ["O", "2i", 0.2758, 0.7743, 0.7208], ["O", "2i", 0.2769, 0.7913, 0.2072]], "relaxed_in": "r²SCAN+U (U = 2.3 eV on Co)", "starting_structure": "a calculated one from the Alexandria database"}, "values": {"magnetic_order": "antiferromagnetic", "kind_of_order_is_decided_in_this_method": true, "net_moment_μB_per_formula_unit": 0.0, "site_moments_μB": {"Co": [2.79, -2.79], "Pd": [0.15, -0.15], "O3": [0.15, -0.15, 0.12, -0.12], "O2": [0.05, -0.05], "O1": [0.12, -0.12, 0.05, -0.05]}, "list_of_orders": [{"order": "spins opposed in none of the Co–Co pairs at 5.48 Å and half at 5.50 Å (0.1 μB on Pd)", "energy_meV_per_magnetic_atom": -15.9}, {"order": "spins opposed in all of the Co–Co pairs at 5.48 Å and none at 5.50 Å (0.1 μB on Pd)", "energy_meV_per_magnetic_atom": -13.7}, {"order": "spins opposed in none of the Co–Co pairs at 5.48 Å and all at 5.50 Å (0.1 μB on Pd)", "energy_meV_per_magnetic_atom": -12.7}, {"order": "parallel spins (0.4 μB on Pd)", "energy_meV_per_magnetic_atom": 0}]}, "ground_state": {"method": "r²SCAN+U", "program": "dft", "energy_above_hull_meV_per_atom": 71}, "notes_on_the_results": {"notes": ["By their coarse meshes of k-points, the list's energies can be several meV off.", "Spins are opposed in half of the Co–Pd pairs at 3.82 Å and in half at 3.92 Å. The spins form (010) layers 2.3 Å apart, two up and two down. The pairs that O bridges at over 140° are Co–O–Pd at 3.82 to 4.00 Å (162 to 169°), half opposed.", "This is the lowest state found from 13 collinear starts. The list's distances and energies, per Co or Pd atom, are from rougher runs with fewer k-points, on the structure relaxed from parallel spins. The order that ends lowest has half of Co–Pd at 3.83 Å, half at 3.93 Å, half at 3.99 Å, none of Co–Co at 5.48 Å and half at 5.50 Å opposed. With the two compared states relaxed and with the full k-points, this state lies 18.8 meV per Co or Pd atom below parallel spins. The list leaves out further states, from −11.3 up.", "The electrons with a U may settle in several states, and this is the lowest that a search found in this cell.", "The crystal comes out as a metal with its U, which suits insulators: a U favours moments, and an order of charges or orbitals that would open a gap can be missed."]}}